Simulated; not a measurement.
{"formula": "Rh3Pd2", "space_group": "R-3m", "property": "electric field gradients and quadrupole couplings", "method": {"name": "r²SCAN", "program": "our DFT code", "known_error": "In our tests on 74 crystals, 83 quadrupole couplings of various elements lay typically 10% from the measured ones, and within 25% four times in five, though small ones can be far off."}, "notes": ["The gradients are for atoms at rest. Vzz is the tensor's principal value of largest size. A coupling is the size of eQVzz/h, for the isotope's tabulated quadrupole moment Q (Stone, IAEA, INDC(NDS)-0833, 2021). A site's number counts its element's sites in the structure's order.", "The gradient at Pd is what is left of large parts that cancel. In our repeats of gradients over 0.3 × 10²¹ V/m² that passed our other checks, our DFT code's and VASP's sizes differed by over a quarter at 3 of 36 sites of Pd and 12 of 55 of Pt."], "caution": "Some of these results are doubtful; see the notes after them.", "values": {"sites": {"Rh1": {"Vzz_1e21_V_per_m2": 2.88, "asymmetry": 0.0}, "Rh2": {"Vzz_1e21_V_per_m2": 0.42, "asymmetry": 0.0}, "Pd": {"Vzz_1e21_V_per_m2": 1.72, "asymmetry": 0.0, "Vzz_axis": "along c", "isotope": "105Pd", "quadrupole_coupling_size_MHz": 27.5, "highest_NQR_line_MHz": 8.24}}}, "structure": {"cell": {"a": 2.717, "c": 33.276}, "sites": [["Rh", "3a", 0, 0, 0], ["Rh", "6c", 0, 0, 0.3976], ["Pd", "6c", 0, 0, 0.2013]], "relaxed_in": "r²SCAN", "starting_structure": "a calculated one from the Alexandria database"}, "ground_state": {"method": "r²SCAN", "program": "our DFT code", "energy_above_hull_meV_per_atom": 30, "magnetic_order": "none"}, "notes_on_the_results": {"notes": ["By Löwdin's projections, Pd's d orbitals hold 9.27 electrons, and dxy + dx²−y² − (dxz + dyz)/2 − dz² is +0.02, with z along the axis of Vzz. These counts move charge from anions to cations, so they compare only between sites with like neighbours, and to about 0.03 electron. A positive imbalance makes Vzz more positive, but uneven p orbitals, which aren't counted, often outweigh it.", "At Rh1 and Rh2, a coarser mesh of k-points may change the gradient by up to a quarter, or by 0.04 × 10²¹ V/m² where it is small."]}, "run_times": {"this_property": ["Our DFT code, r²SCAN single point with electric field gradients (5 atoms, 5,400 k-points): 12 s on 16 vCPUs (AMD EPYC).", "Our DFT code, r²SCAN single point with electric field gradients (5 atoms, 2,738 k-points): 30 s on 4 vCPUs (AMD EPYC).", "Our DFT code, r²SCAN single point (5 atoms, 1,568 k-points): 19 s on 4 vCPUs (AMD EPYC).", "Together these used 6.5 vCPU-minutes."]}}